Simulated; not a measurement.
{"what": "Modifying a surface, as before an etch: added F, on bare W(100)", "coverage": "12 F atoms in the cell, which is 15.0 per nm², or 3/2 for each (1×1) cell of the unreconstructed face", "series": "The coverage changes, through 1, 2, 4, 6, 8, 12, 16 and 24 in the cell.", "method": "Plane-wave PAW DFT in our DFT code, with a smooth cutoff centred on 570 eV, a shifted 4×4 mesh, a dipole correction, and Gaussian smearing of 0.2 eV, extrapolated to zero. Slabs and gases were relaxed in r²SCAN+rVV10. RPBE and rev-vdW-DF2 are single points on the r²SCAN+rVV10 structures and lattice, and of those only rev-vdW-DF2 has dispersion. The cell keeps the untreated lattice, so a modified layer can be strained. Energies have no zero-point, thermal or spin–orbit terms, and none is a barrier. Each slab's energy had a search for lower electronic states, spin-polarised ones included. Each gas is the lowest of a few shapes, in each functional's own lowest spin, which needn't be the measured ground state.", "starting_surface": "W₅₆, over 80.0 Å². The slab was cut from the bulk crystal, with 7 atomic layers. The lowest 2 are held at the bulk's places.", "search": "Basin hopping with short anneals, on the learned potentials PET-MAD-XS and PET-MAD-S (1.6), which have no spin, tried 14,215 structures, with the added atoms on the surface, in its bonds and beneath it. The lowest structures at a neighbouring coverage (after a further search) were also tried here, first on a learned potential. The surface's own atoms could move, but none was added or lost. A structure didn't count if a molecule had come off, if two like added atoms had bonded, if one lay among the held atoms, or if it stood over 6 Å above the starting top. DFT calculated 16 of them and relaxed 9, with PET-MAD-S choosing the optimiser's steps. The lowest in this cell needn't be the real surface's form, nor one that it can reach.", "known_errors": "This kind's check against measurements passed for structures, and missed for energies and levels. In r²SCAN+rVV10, 25 bond lengths of adatoms on metals, Si and Ge were off by a mean 1.3% (0.03 Å), and the commonest site was right in all 30 layers, though for I on Ni(100) the lowest structure was a rebuilt one, and not the measured overlayer. It overbound H, O, Cl and I on metals by a mean 12% of the bond to the free atom (0.41 eV in 14 cases, against a mark of 8%), and by 28% in the four with a halogen. On those 14, rev-vdW-DF2 erred by 12% and RPBE by 5%. They take the lowest calculated coverage, which can be below the measured one. In r²SCAN+rVV10, eight changes of a work function, ionisation energy or electron affinity were off by a mean 38% (0.51 eV, against a mark of 25%), and 11 of 12 measured signs were right. The largest error was 87% (2.6 eV), for O on diamond, where the search found a rebuilt layer that the real surface needn't have. Against nine measured enthalpies of reactions among main-group gases, the bare electronic energies were off by a mean 2% (0.16 eV) in r²SCAN+rVV10, 8% in RPBE, 5% in rev-vdW-DF2 and 2% in HSE06. Against four of tungsten's fluorides, which also lack spin–orbit coupling, r²SCAN+rVV10 overbound by a mean 7% (0.9 eV). Removal energies haven't been checked against measurements, and aren't etch rates. They can jump by several eV between coverages, with how well the hole heals. Of about 1,600 whose remaining atoms another calculation also reached, a fifth were over 10% lower with the rest in its lowest known form. RPBE's removal energies can be far below the others'. In one test each on Si, TiN and HfO₂, relaxing the slabs in RPBE at its own volume raised them by 1, 5 and 19% (up to 0.65 eV), which closed under a fifth of that difference. A second search, twice as hard and from another seed, ended over 0.05 eV a cell above or below the first in 3 of 78 plain overlayers, and in 33 of 76 rebuilt layers. Those 33 differed by a median 3% of the mean reaction energy (0.04 eV), and four by over 10%. On the same structures and one k-point, VASP differed from our DFT code by a mean 0.7% in both 173 reaction energies (0.01 eV) and 100 removal energies (0.03 eV). ", "doubts": ["Some of these results are doubtful; see the notes after them."], "lowest_structure_in_r²SCAN+rVV10": "The added atoms lie on the surface, and break none of its back bonds.", "reaction_energies_eV (negative is downhill)": [{"reaction": "1/2 F₂(g) → F(surface)", "mean_from_the_starting_surface": {"r²SCAN+rVV10": -4.49, "RPBE": -3.79, "rev-vdW-DF2": -4.18}, "methods_on_its_sign": "they agree", "mean_from_8_to_12_in_the_cell": {"r²SCAN+rVV10": -3.95, "RPBE": -2.83, "rev-vdW-DF2": -3.59}}, {"reaction": "F(g) → F(surface)", "mean_from_the_starting_surface": {"r²SCAN+rVV10": -5.35, "RPBE": -4.77, "rev-vdW-DF2": -5.36}, "methods_on_its_sign": "they agree"}, {"reaction": "HF(g) → F(surface) + 1/2 H₂(g)", "mean_from_the_starting_surface": {"r²SCAN+rVV10": -1.68, "RPBE": -1.09, "rev-vdW-DF2": -1.47}, "methods_on_its_sign": "they agree"}], "taking_off_an_atom": {"about": "The energy to take one atom of the surface into the gas, alone or with ligands from within 5 Å. PET-MAD-S ranked up to 12 unlike atoms that have enough within that reach, mostly with only their own and the nearest others, and DFT relaxed what the easiest of those left behind. That had no further search, so each value is an upper bound on its reaction's energy in this cell. A lone atom was taken from a modified site. Bonds and moves are net changes, since a like atom can drop into the hole. Only these products were tried.", "from_this_surface": [{"leaves_as": "W(g)", "its_unpaired_electrons_in_r²SCAN+rVV10": 6, "energy_eV": {"r²SCAN+rVV10": 10.55, "RPBE": 9.56, "rev-vdW-DF2": 10.92}, "methods_on_the_sign": "they agree", "bonds_cut": {"W–W": 4, "W–F": 3}, "net_bonds_gained_by_the_rest": {"W–F": 3}, "atoms_tried": 1, "largest_move_of_the_rest_Å": 1.83, "doubts": ["Some of these results are doubtful; see the notes after them."], "with_the_rest_in_its_lowest_known_form": {"about": "Another calculation reached a lower structure of the remaining atoms, by taking WF₄ off the surface with added F (16 in the cell). Getting there from this one may take several hops, which weren't calculated.", "energy_eV": {"r²SCAN+rVV10": 10.32, "RPBE": 9.07, "rev-vdW-DF2": 10.61}, "doubts": ["Some of these results are doubtful; see the notes after them."], "notes_on_the_results": {"doubts": ["It's magnetic in r²SCAN+rVV10 (6.4 μB over all atoms) but hardly or not at all in RPBE, so that may be r²SCAN's known excess of magnetism."]}}, "notes_on_the_results": {"doubts": ["It's magnetic in r²SCAN+rVV10 (6.5 μB over all atoms) but hardly or not at all in RPBE, so that may be r²SCAN's known excess of magnetism."]}}, {"leaves_as": "WF₄(g)", "its_unpaired_electrons_in_r²SCAN+rVV10": 0, "energy_eV": {"r²SCAN+rVV10": 6.04, "RPBE": 2.82, "rev-vdW-DF2": 5.13}, "methods_on_the_sign": "they agree", "bonds_cut": {"W–W": 4, "W–F": 5}, "net_bonds_gained_by_the_rest": {"W–F": -1}, "its_ligands": "It had 3 of its 4 ligands, and took 1 from other atoms.", "atoms_tried": 3, "largest_move_of_the_rest_Å": 1.36, "doubts": ["Some of these results are doubtful; see the notes after them."], "notes_on_the_results": {"doubts": ["It's magnetic in r²SCAN+rVV10 (6.3 μB over all atoms) but hardly or not at all in RPBE, so that may be r²SCAN's known excess of magnetism."]}}, {"leaves_as": "WF₆(g)", "its_unpaired_electrons_in_r²SCAN+rVV10": 0, "energy_eV": {"r²SCAN+rVV10": 5.79, "RPBE": 1.99, "rev-vdW-DF2": 4.64}, "methods_on_the_sign": "they agree", "bonds_cut": {"W–W": 4, "W–F": 9}, "net_bonds_gained_by_the_rest": {"W–F": -1}, "its_ligands": "It had 3 of its 6 ligands, and took 3 from other atoms.", "atoms_tried": 3, "largest_move_of_the_rest_Å": 1.66, "doubts": ["Some of these results are doubtful; see the notes after them."], "notes_on_the_results": {"doubts": ["It's magnetic in r²SCAN+rVV10 (6.3 μB over all atoms) but hardly or not at all in RPBE, so that may be r²SCAN's known excess of magnetism."]}}], "from_the_starting_surface": [{"leaves_as": "W(g)", "its_unpaired_electrons_in_r²SCAN+rVV10": 6, "energy_eV": {"r²SCAN+rVV10": 8.8, "RPBE": 7.91, "rev-vdW-DF2": 9.04}, "methods_on_the_sign": "they agree", "bonds_cut": {"W–W": 6}, "atoms_tried": 3, "largest_move_of_the_rest_Å": 0.24, "doubts": ["Some of these results are doubtful; see the notes after them."], "notes_on_the_results": {"doubts": ["It's magnetic in r²SCAN+rVV10 (6.3 μB over all atoms) but hardly or not at all in RPBE, so that may be r²SCAN's known excess of magnetism."]}}]}, "the_modified_layer": {"about": "All in r²SCAN+rVV10, as means over each group. For the surface's own atoms, two numbers are the values before and after the modification. Bonds are judged by distance. A back bond joins two of the starting surface's atoms, other than H and terminal groups, and counts as broken once it's 25% longer or another atom has gone into it. ICOHP (more negative for a stronger covalent bond, and not a bond energy) and the bond order ICOBI come from our DFT code's own, still provisional projection, and compare only between bonds of the same elements. Bader's charges are left out where their basins are in doubt. Löwdin's depend on the projection, and show only trends.", "added_atoms": [{"atoms": "12 F, bonded to 2 W", "height_over_those_Å": 1.33, "Bader_charge_e": -0.68, "Löwdin_charge_e": -0.44, "F–W": {"length_Å": 2.093, "ICOHP_eV": -3.1, "ICOBI": 0.33}}], "lowest_and_highest_added_atom_over_the_starting_top_Å": [1.38, 1.46], "mean_distance_to_the_nearest_like_added_atom_Å": {"F": 2.47}, "the_surface's_atoms": [{"atoms": "8 W, bonded to 3 F of the added atoms", "rise_Å": 0.1, "Bader_charge_e": [-0.11, 1.03], "change_of_Löwdin_charge_e": 0.72, "back_bonds_an_atom": {"before": 6.0, "kept": 6.0}, "kept_back_bonds": {"to": "W", "length_Å": [2.73, 2.888], "ICOHP_eV": [-2.53, -1.95], "ICOBI": [0.614, 0.468]}}], "broken_back_bonds_in_the_cell": 0, "the_cell's_net_and_summed_absolute_moments_μB": {"before": [5.12, 6.1], "after": [5.65, 6.8], "note": "6.2 of that last sum lies on the held atoms at the slab's back, and not in the modified layer."}}, "levels_eV": {"work_function_before_and_after": {"r²SCAN+rVV10": [4.43, 6.52], "RPBE": [4.17, 6.08], "rev-vdW-DF2": [4.57, 6.49]}, "its_change": {"r²SCAN+rVV10": 2.09, "RPBE": 1.9, "rev-vdW-DF2": 1.91}}, "other_structures": {"others_that_r²SCAN+rVV10_relaxed_to_within_0.01_to_0.2_eV_a_cell": 2}, "structure": {"about": "Relaxed in r²SCAN+rVV10, in Cartesian Å, and without its 32 deepest atoms.", "cell": [[8.942, 0.0, 0.0], [0.0, 8.942, 0.0], [0.0, 0.0, 29.0]], "added": ["F 5.37 5.37 12.83", "F 0.90 0.90 12.83", "F 5.81 1.34 12.83", "F 1.34 5.81 12.83", "F 3.13 7.60 12.83", "F 7.60 3.13 12.83", "F 8.05 8.05 12.83", "F 3.58 3.58 12.83", "F 5.59 7.82 12.74", "F 7.82 5.59 12.74", "F 3.35 1.12 12.74", "F 1.12 3.35 12.74"], "others": ["W 2.18 8.89 11.47", "W 6.65 4.42 11.47", "W 8.89 2.18 11.47", "W 4.42 6.65 11.47", "W 0.05 6.76 11.47", "W 2.29 4.52 11.47", "W 6.76 0.05 11.47", "W 4.52 2.29 11.47", "W 2.24 2.24 9.88", "W 0.00 4.47 9.88", "W 6.71 6.71 9.88", "W 4.47 8.94 9.88", "W 0.00 8.94 9.86", "W 2.24 6.71 9.86", "W 6.71 2.24 9.86", "W 4.47 4.47 9.86", "W 2.23 4.47 8.30", "W 8.94 6.70 8.30", "W 4.47 2.23 8.30", "W 6.70 8.94 8.30", "W 0.00 2.24 8.30", "W 2.24 0.00 8.30", "W 6.71 4.47 8.30", "W 4.47 6.71 8.30"]}, "notes_on_the_results": {"doubts": ["It's magnetic in r²SCAN+rVV10 (6.8 μB over all atoms) but hardly or not at all in RPBE, so that may be r²SCAN's known excess of magnetism.", "Of the starting surface: It's magnetic in r²SCAN+rVV10 (6.1 μB over all atoms) but hardly or not at all in RPBE, so that may be r²SCAN's known excess of magnetism."]}, "run_times": ["r²SCAN+rVV10 relaxation of the starting surface in our DFT code, with other functionals' single points (56 atoms): 7,094 s on 16 vCPUs (AMD EPYC 9755).", "r²SCAN+rVV10 relaxations of a gas in our DFT code, with other functionals' single points, 7 runs (1 to 7 atoms): 29 to 1,851 s each on 8 vCPUs (AMD EPYC).", "r²SCAN+rVV10 relaxations with the treatment undone, in our DFT code (56 atoms): 942 s on 32 vCPUs (AMD EPYC).", "r²SCAN+rVV10 relaxations of the surfaces that products leave behind, in our DFT code, with other functionals' single points, 2 runs (55 to 67 atoms): 1,364 to 14,781 s each on 32 vCPUs (AMD EPYC, Intel Xeon).", "basin hopping on the learned potentials PET-MAD-XS and PET-MAD-S (1.6), 3 runs (68 atoms): 916 to 2,217 s each on 16 vCPUs (AMD EPYC, Intel Xeon).", "r²SCAN+rVV10 relaxations of a coverage's candidates in our DFT code, with other functionals' single points (68 atoms): 10,814 s on 32 vCPUs (AMD EPYC).", "relaxations with a learned potential, and not DFT (68 atoms): 3 s on one shared H100."]}